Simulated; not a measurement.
{"formula": "Pb4MnSb3O13", "space_group": "Cm", "property": "magnetic ground state among collinear orders", "method": {"name": "r²SCAN+U (U = 1.7 eV on Mn)", "program": "dft", "known_error": "On oxides and halides with a U in our tests, it told rightly whether a magnet has a net moment or is an antiferromagnet in 158 of 184, missed measured ordered moments by 0.3 μB on average, and gave an order to 10 of 11 that really have none. Its competing phases and elements may have used any of our builds. Put on one zero, their energies agreed within 0.13 meV per atom in nine of ten, but about one magnetic run in fifty ended in another state."}, "notes": ["The moments are spins alone, and a site's is that within a sphere whose radius is about 0.4 of its atom's shortest bond.", "A label such as O2 counts that element's sites, in the structure's order.", "The values with spin–orbit coupling rest on a further run, with no atom moved and the spins started along c. All the others leave it out.", "In our tests on oxides, the gap in r²SCAN with a U missed measured ones by 0.5 eV on average, and was about as often too wide as too narrow."], "caution": "Some of these results are doubtful; see the notes after them.", "structure": {"cell": {"a": 12.683, "b": 7.422, "c": 7.551, "beta": 125.09}, "sites": [["Pb", "2a", 0, 0, 0], ["Pb", "2a", 0.0033, 0, 0.5004], ["Pb", "4b", 0.2442, 0.2488, 0.4922], ["Mn", "2a", 0.4983, 0, 0.9944], ["Sb", "2a", 0.4986, 0, 0.4999], ["Sb", "4b", 0.2489, 0.2509, 0.9982], ["O", "2a", 0.1764, 0, 0.9286], ["O", "2a", 0.4206, 0, 0.6549], ["O", "2a", 0.5795, 0, 0.3468], ["O", "2a", 0.8197, 0, 0.0647], ["O", "2a", 0.8767, 0, 0.6238], ["O", "4b", 0.1217, 0.3011, 0.6848], ["O", "4b", 0.1243, 0.3086, 0.0662], ["O", "4b", 0.3728, 0.1956, 0.9267], ["O", "4b", 0.3746, 0.2009, 0.3145]], "relaxed_in": "r²SCAN+U (U = 1.7 eV on Mn)", "starting_structure": "a guess, made by putting other elements into another crystal's structure, and relaxing or resizing it with learned potentials"}, "values": {"magnetic_order": "antiferromagnetic", "kind_of_order_is_decided_in_this_method": true, "net_moment_μB_per_formula_unit": 0.0, "site_moments_μB": {"Mn": [3.42, -3.42], "O2": [0.04, -0.04], "O3": [0.03, -0.03]}, "with_spin_orbit": {"sizes_of_spin_moments_μB": {"Mn": 3.41}}, "without_it_on_the_same_k_points": {"sizes_of_spin_moments_μB": {"Mn": 3.42}}, "list_of_orders": [{"order": "the ground state's order (spins opposed in half of the Mn–Mn pairs at 7.35 Å and half at 7.48 Å)", "energy_meV_per_magnetic_atom": -1.7}, {"order": "spins opposed in all of the Mn–Mn pairs at 7.35 Å and none at 7.48 Å", "energy_meV_per_magnetic_atom": -0.8}, {"order": "spins opposed in none of the Mn–Mn pairs at 7.35 Å and all at 7.48 Å", "energy_meV_per_magnetic_atom": -0.8}, {"order": "spins opposed in all of the Mn–Mn pairs at 7.35 Å and all at 7.48 Å", "energy_meV_per_magnetic_atom": -0.7}, {"order": "parallel spins", "energy_meV_per_magnetic_atom": 0}]}, "ground_state": {"method": "r²SCAN+U", "program": "dft", "energy_above_hull_meV_per_atom": 0}, "notes_on_the_results": {"notes": ["By their coarse meshes of k-points, the list's energies can be several meV off.", "Spins are opposed in half of the Mn–Mn pairs at 7.35 Å and in all at 7.42 Å. The spins form alternating (1 1 −1) layers, 5.3 Å apart. With its spins parallel, the net moment is 4.00 μB per formula unit, which counts the spin outside the spheres too. The spins lie 7.3 Å or more apart and hardly couple, so they would be paramagnetic at all but the lowest temperatures.", "This is the lowest state found from five collinear starts. The list's distances and energies, per Mn, are from rougher runs with fewer k-points, on the structure relaxed from parallel spins. With the full k-points, and relaxed only where that promised a gain, this state lies 1.7 meV per Mn below parallel spins. Relaxing this order promised next to no gain, so its structure is the one to which the parallel start relaxed.", "The electrons with a U may settle in several states, and this is the lowest that a search found in this cell."]}}